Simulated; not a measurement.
{"formula": "Sr2AgBi2", "space_group": "C2/m", "property": "relaxed structure and formation energy", "method": {"name": "r²SCAN+rVV10", "program": "our DFT code"}, "notes": ["A learned potential took the relaxation's first steps, and DFT finished it. No distortion of lower symmetry was looked for, except any that an order of spins or orbitals brings, so the crystal may be unstable against one.", "The values with spin–orbit coupling rest on a further run, with no atom moved. All the others leave it out. In our tests on six compounds, our DFT code and VASP differed by 0.01 eV per atom on average in the coupling's effect on the formation energy.", "The hull is built from a list of measured and predicted phases of these elements, in the same method. Most of those were relaxed by a learned potential and then loosely by DFT, which in a few left the potential's cell as it was.", "In our tests the cohesive energies of 22 transition metals missed by 0.4 eV per atom on average, and a compound carries its elements' errors in proportion.", "Without spin–orbit coupling, which lowers free atoms of Tl, Pb, Bi and Po, the cohesive energy is too high.", "The states at the Fermi level are averaged over about 0.1 eV.", "A label such as Sr1 counts that element's sites, in the structure's order.", "The formation energy is relative to fcc Sr (ferromagnetic in r²SCAN+rVV10, unlike the real metal; the moments lower that metal by about 8 meV per Sr atom), fcc Ag and rhombohedral Bi.", "Our list of phases has no other structure of this formula, so none was compared."], "structure": {"cell": {"a": 12.423, "b": 4.826, "c": 11.767, "beta": 114.99}, "sites": [["Sr", "4i", 0.0177, 0, 0.3479], ["Sr", "4i", 0.1743, 0, 0.1053], ["Ag", "4i", 0.3012, 0, 0.6608], ["Bi", "4i", 0.3355, 0, 0.4125], ["Bi", "4i", 0.4609, 0, 0.1193]], "relaxed_in": "r²SCAN+rVV10", "before_relaxation": {"source": "a calculated one from the Alexandria database", "space_group": "C2/m", "cell": {"a": 12.568, "b": 4.906, "c": 11.913, "beta": 114.95}, "sites": [["Sr", "4i", 0.0182, 0, 0.3462], ["Sr", "4i", 0.175, 0, 0.1062], ["Ag", "4i", 0.3, 0, 0.6623], ["Bi", "4i", 0.3371, 0, 0.415], ["Bi", "4i", 0.4613, 0, 0.1187]]}}, "values": {"formation_energy_eV_per_atom": -0.765, "energy_above_hull_meV_per_atom": 71, "cohesive_energy_eV_per_atom": 3.2, "band_gap_eV": 0.0, "states_at_fermi_level_per_eV_per_atom": 0.14, "unenhanced_sommerfeld_coefficient_mJ_per_K2_per_mol_of_atoms": 0.33, "density_g_per_cm3": 7.28, "volume_Å3_per_atom": 31.97, "magnetic_order": "none", "formation_energy_with_spin_orbit_eV_per_atom": -0.752, "band_gap_with_spin_orbit_eV": 0.0, "states_at_fermi_level_with_spin_orbit_per_eV_per_atom": 0.2, "dimensions_of_bonding": 3, "is_polar": false, "nearest_neighbours_Å": {"Ag–Bi": 2.87, "Sr–Bi": 3.31, "Sr–Ag": 3.33}, "neighbours": {"Sr1": "4 Ag (2 at 3.33, 1 at 3.87 and 1 at 3.92 Å), 7 Bi at 3.46 to 3.69 Å and 1 Sr at 3.79 Å", "Sr2": "6 Bi at 3.31 to 3.64 Å, 2 Ag at 3.57 Å and 2 Sr at 3.98 and 4.08 Å", "Ag": "4 Bi (2 at 2.87, 1 at 2.99 and 1 at 3.13 Å) and 6 Sr at 3.33 to 3.92 Å", "Bi1": "3 Ag (2 at 2.87 and 1 at 3.13 Å) and 6 Sr at 3.31 to 3.69 Å", "Bi2": "1 Ag at 2.99 Å, 1 Bi at 3.34 Å and 7 Sr at 3.45 to 3.64 Å"}, "lowest_mixture_of_other_formulas": [{"formula": "SrAgBi", "space_group": "P6_3/mmc", "share_of_atoms": 0.6, "formation_energy_eV_per_atom": -0.714, "structure_is_from": "the Materials Project"}, {"formula": "Sr11Bi10", "space_group": "I4/mmm", "share_of_atoms": 0.323, "formation_energy_eV_per_atom": -1.06, "structure_is_from": "the Materials Project"}, {"formula": "Sr2Bi3", "space_group": "Pnna", "share_of_atoms": 0.077, "formation_energy_eV_per_atom": -0.855, "structure_is_from": "the Materials Project"}], "energy_above_that_mixture_meV_per_atom": 71}, "notes_on_the_results": {"notes": ["No moments survive from a start with parallel spins.", "It has no gap, as the valence and conduction bands overlap, by at least 0.52 eV.", "With spin–orbit coupling it has no gap, as the valence and conduction bands overlap by at least 0.32 eV. Without it there is none, as they overlap by at least 0.52 eV. The two overlaps come from different k-points, so a change in them needn't all be the coupling's."], "on_the_method": {"known_error": "On compounds with a large volume per atom in our tests, it missed measured formation enthalpies by 0.06 eV per atom and volumes by 1.7% on average. Its competing phases and elements may have used any of our builds. Put on one zero, their energies agreed within 0.13 meV per atom in nine of ten, but about one magnetic run in fifty ended in another state."}}, "run_times": {"relaxation_and_ground_state": ["The learned potential PET-MAD, first guess at the structure, which DFT may not use (10 atoms): 8 s on 4 vCPUs (Intel Xeon).", "Our DFT code, r²SCAN+rVV10 single point (10 atoms, 30 k-points, spin-polarised): 22 s on 4 vCPUs (AMD EPYC).", "Our DFT code, r²SCAN+rVV10 single point, 3 runs (10 atoms): from 7 s (120 k-points, spin-polarised, light settings) to 13 s (288 k-points) on 16 vCPUs (AMD EPYC), summing to 27 s.", "Our DFT code, r²SCAN+rVV10 relaxation (10 atoms, 128 k-points, 7 steps): 19 s on 16 vCPUs (AMD EPYC).", "Our DFT code, r²SCAN+rVV10 single point with band energies, 3 runs (10 atoms, 144 k-points): from 9 s (bands at 15 k-points) to 23 s (bands at 218 k-points) on 16 vCPUs (AMD EPYC), summing to 44 s.", "Our DFT code, r²SCAN+rVV10 single point with density of states (10 atoms, 64 k-points, 512-point k-mesh for the density of states): 13 s on 16 vCPUs (AMD EPYC).", "Our DFT code, r²SCAN+rVV10+SOC single point with density of states (10 atoms, 64 k-points, 512-point k-mesh for the density of states): 47 s on 16 vCPUs (AMD EPYC).", "Our DFT code, r²SCAN+rVV10+SOC single point with band energies (10 atoms, 64 k-points, bands at 13 k-points): 18 s on 16 vCPUs (AMD EPYC).", "Together these used 47 vCPU-minutes."]}}